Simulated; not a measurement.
{"property": "formation energy and charge levels of a defect in a 2D semiconductor or insulator", "host": "monolayer MoS₂ (2H)", "formula": "MoS2", "defect": "Tl on a site of S", "symbol": "Tl_S", "series": ["Atoms on a site of S, in monolayer MoS₂, with what is put in changing", "Monolayers with Tl on the site of an anion, with the host changing"], "method": "Plane-wave PAW DFT in our DFT code, on a free-standing monolayer that repeats only in its plane, with no symmetry and no vibrations. r²SCAN+rVV10 made 70 rough relaxations in a cell of 48 sites at one k-point, from different sites, remade bonds, random moves and net spins, and from the lowest neutral shapes among 120 relaxations in a learned potential. The search had no starts from the learned potential PET-MAD. In 3,051 other cases its starts gave a neutral form over 0.1 eV (4% of a typical gap) below the other first starts' in 1.0%, and such a form of another defect in 2.4%. That test covered only neutral states. r²SCAN+rVV10 relaxed the lowest few at each charge in the main cell of 108 sites at Γ, and HSE06, which has no dispersion here, relaxed the lowest few of those, and each charge's shape at the next. r²SCAN+rVV10 also tried HSE06's lowest. rev-vdW-DF2 relaxed only r²SCAN+rVV10's lowest, or failing that HSE06's. Each of these three functionals has its own lattice, which is held. Forces were brought under 0.025 eV/Å. The charges from −2 to +2 were tried. The screened hybrid is a single point on HSE06's structure. It is r²SCAN with a share of exact exchange that follows the sheet's calculated screening, from 6% at short range to 100% at long range. Spin–orbit coupling is only in the values that name it, which are single points with any moment along the normal. Each listed charge's lowest state in the main cell was tested by our DFT code's search for lower electronic states. A charged cell is corrected to a lone defect by our own form of the dielectric-slab correction (after Komsa and others, Phys. Rev. X 4, 031044), with r²SCAN+rVV10's static polarisabilities and the far atoms' potentials.", "lab_check_and_known_error": "This kind missed its lab check for levels, sites and ionisation energies, and passed it for the type of doping. The levels were measured by tunnelling in Mo and W dichalcogenides on substrates, while these sheets are free, and are themselves uncertain by 0.1 to 0.35 eV. With spin–orbit shifts added, HSE06's one-electron levels missed 21 measured depths by 0.30 eV on average (14% of the gap, against a mark of 10%), mostly by being shallower, and ordered 87% of clearly different pairs rightly. Its charge transition levels missed 12 by 0.29 eV (15%), the screened hybrid's by 0.27 (14%), and both ordered only 55% rightly. HSE06 had the measured type of doping in 24 of 26 cases, and the site, shape or spin in 10 of 14, some of them measured on thicker crystals, and two hosts' ionisation energies missed by 3% on average. Before doubtful measurements were set aside those were 25 of 29, 10 of 15 and, for three hosts, 6%. No formation energy was checked against a measurement. In r²SCAN+rVV10, and mostly in Mo and W dichalcogenides, a cell about twice as large moved formation energies and levels by 0.02 eV on average (under 1% of the mean energy or gap), though a shallow carrier's can move by 0.2. In that functional VASP repeated 49 formation energies to 0.02 eV on average (0.7% of their mean size), and 99 levels to under 0.01 eV (0.3% of the gap). In 59 cases from across this kind, a search with three times the starts found an HSE06 state that was over 0.1 eV lower (4% of a typical gap) at 10 of 195 charges, by up to 0.85 eV, though at none in a Mo or W dichalcogenide.", "definitions": "A defect counts as named while its guests stay near their sites and no other atom leaves its own by most of a bond. Other defects of the same atoms, such as swaps, weren't searched in full. Charge transition levels are thermodynamic, between the lowest shapes and spins found at each charge, and include the weakly screened energy of charging a sheet in vacuum. Of the band gaps, only the screened hybrid's and G₀W₀'s have that energy too, so a level just beyond another method's edge (a negative depth) can be inside a free sheet's gap. The screened hybrid's depths can be a few tenths of an eV too large, as its gap is mostly wider than G₀W₀'s and lacks spin–orbit coupling. A substrate or a dielectric would narrow the gap, and make donors and acceptors shallower. A carrier spreads over the cell if its mean weight on the outer half of the atoms is over 60% of that on all. A charge that is only such a carrier isn't counted, and a method that doesn't hold a charge has no value for its levels. A defect that is positive at mid-gap acts as a donor, and one that is negative as an acceptor, while a neutral one may still be a deep trap. There two charges are given where a level lies within 0.1 eV, and a neutral defect's spread carrier counts as given up. The screening length is 2π times the in-plane polarisability. One-electron levels are Kohn–Sham eigenvalues above that method's valence band, aligned by the far atoms with no charge correction. They're among the ten bands on either side of the last filled one, less those that spread over the cell. Without spin or spin–orbit coupling each holds two electrons. HSE06's solid reservoirs have r²SCAN+rVV10's cells, which are scaled to its own minimum unless they hold layers, chains or molecules. In a limit that is rich in one of the host's elements, the monolayer sets the other's, and no further compound is considered. A method in which the monolayer is unstable against its elements has no such limits. Heights count from the bent sheet, and nearest atoms are in Å from the defect's middle, with z along the normal. Moments are Hirshfeld's. A small v is a vacancy.", "notes": ["At the charge +2, r²SCAN+rVV10 didn't hold a further hole at the defect.", "In HSE06 the level to the charge -2 lies well inside the conduction band, and isn't listed."], "host_values": {"lattice_constants_Å": {"HSE06": [3.15], "r²SCAN+rVV10": [3.172], "rev-vdW-DF2": [3.17]}, "bonds_in_HSE06_Å": {"Mo–S": [2.39]}, "band_gap_eV": {"HSE06": 2.22, "screened hybrid": 2.75, "r²SCAN+rVV10": 1.77, "rev-vdW-DF2": 1.73, "r²SCAN+rVV10 with spin–orbit coupling": 1.73, "G₀W₀ from r²SCAN, on HSE06's structure": 2.49}, "valence_band_from_the_vacuum_eV": {"HSE06": -6.38, "screened hybrid": -6.66, "r²SCAN+rVV10": -6.16, "rev-vdW-DF2": -6.16, "r²SCAN+rVV10 with spin–orbit coupling": -6.12}, "static_screening_length_in_r²SCAN+rVV10_Å": 42.2, "formation_energy_eV_per_formula_unit": {"HSE06": -2.92, "r²SCAN+rVV10": -2.78, "rev-vdW-DF2": -2.68}}, "formation_energy_when_neutral_eV": {"from hcp Tl and α-S": {"HSE06": 2.5, "r²SCAN+rVV10": 2.59, "rev-vdW-DF2": 2.53}, "on the two limits": "They are lower bounds, since a guest's own compounds with the host's elements may form first, which can raise them by several eV.", "Mo-rich, with Tl from hcp Tl": {"HSE06": 1.04, "r²SCAN+rVV10": 1.2, "rev-vdW-DF2": 1.19}, "S-rich, with Tl from hcp Tl": {"HSE06": 2.5, "r²SCAN+rVV10": 2.59, "rev-vdW-DF2": 2.53}}, "charge_with_the_Fermi_level_at_mid_gap": {"HSE06": "0", "screened hybrid": "0", "r²SCAN+rVV10": "0", "rev-vdW-DF2": "0"}, "charges_stable_within_the_gap": {"HSE06": [1, 0, -1], "screened hybrid": [1, 0, -1]}, "charge_transition_levels": [{"transition": "(+1/0)", "from_the_vacuum_eV": {"HSE06": -5.6, "screened hybrid": -5.6, "r²SCAN+rVV10": -5.6, "rev-vdW-DF2": -5.56, "r²SCAN+rVV10 with spin–orbit coupling": -5.62}, "above_the_valence_band_eV": {"HSE06": 0.78, "screened hybrid": 1.06, "r²SCAN+rVV10": 0.56, "rev-vdW-DF2": 0.6, "r²SCAN+rVV10 with spin–orbit coupling": 0.51}, "below_the_conduction_band_eV": {"HSE06": 1.44, "screened hybrid": 1.69, "r²SCAN+rVV10": 1.21, "rev-vdW-DF2": 1.13, "r²SCAN+rVV10 with spin–orbit coupling": 1.22}}, {"transition": "(0/-1)", "from_the_vacuum_eV": {"HSE06": -4.59, "screened hybrid": -4.57, "r²SCAN+rVV10": -4.59, "rev-vdW-DF2": -4.55, "r²SCAN+rVV10 with spin–orbit coupling": -4.61}, "above_the_valence_band_eV": {"HSE06": 1.79, "screened hybrid": 2.09, "r²SCAN+rVV10": 1.57, "rev-vdW-DF2": 1.61, "r²SCAN+rVV10 with spin–orbit coupling": 1.51}, "below_the_conduction_band_eV": {"HSE06": 0.44, "screened hybrid": 0.66, "r²SCAN+rVV10": 0.2, "rev-vdW-DF2": 0.12, "r²SCAN+rVV10 with spin–orbit coupling": 0.22}}], "agreement_of_the_methods": "HSE06, r²SCAN+rVV10 and rev-vdW-DF2 agree on the sign of the formation energy from the elements, and span 0.09 eV, or 3% of the largest. HSE06, screened hybrid, r²SCAN+rVV10 and rev-vdW-DF2 agree on its charge at mid-gap. From the vacuum, the 4 functionals' (+1/0) levels span 0.04 eV, or 2% of HSE06's gap. From the vacuum, the 4 functionals' (0/-1) levels span 0.04 eV, or 2% of HSE06's gap.", "states": [{"charge": 1, "method": "HSE06", "net_spin_μB": 0, "structure": "One Tl lies 1.66 Å outwards from a site of S, with 3 Mo at 3.70 Å.", "Bader_charges_e": ["Tl +0.67"], "one_electron_levels_in_the_gap_eV": {"HSE06": ["1.56 (×2): empty, 69% on Mo, 29% on S"], "r²SCAN+rVV10 with spin–orbit coupling": ["1.02 (×4): empty"]}, "charge_correction_eV": 0.9, "nearest_atoms": ["Tl 0.00 0.00 3.15", "Mo 0.00 -1.77 -0.10", "Mo 1.53 0.88 -0.10", "Mo -1.53 0.88 -0.10", "S 1.53 -2.65 1.49", "S 3.06 -0.01 1.49", "S 1.52 2.65 1.49", "S -3.07 -0.01 1.49", "S -1.54 -2.65 1.49", "S -1.53 2.65 1.49", "S 0.00 0.00 -1.66"]}, {"charge": 0, "method": "HSE06", "net_spin_μB": 1, "structure": "One Tl lies 1.45 Å outwards and 0.06 Å sideways from a site of S, with 3 Mo at 3.52 and 3.55 (×2) Å.", "largest_moments_μB": ["Mo 0.53", "Mo 0.53", "Mo -0.17", "Mo -0.07"], "Bader_charges_e": ["Tl +0.59"], "one_electron_levels_in_the_gap_eV": {"HSE06": ["0.74: up, filled, 68% on Mo, 30% on S", "1.84: up, empty, 70% on Mo, 26% on S", "1.90: down, empty, 69% on Mo, 27% on S", "2.06: down, empty, 65% on Mo, 30% on S"], "r²SCAN+rVV10 with spin–orbit coupling": ["0.77: filled", "1.28: empty", "1.36: empty", "1.47: empty"]}, "nearest_atoms": ["Tl 0.00 0.03 2.93", "Mo 0.00 -1.77 -0.09", "Mo 1.59 0.84 -0.13", "Mo -1.59 0.84 -0.13", "S -1.55 -2.67 1.49", "S 1.55 -2.67 1.49", "S -1.55 2.61 1.48", "S 1.54 2.61 1.48", "S 3.09 -0.04 1.49", "S -3.10 -0.04 1.49", "S 0.00 -0.01 -1.66"]}, {"charge": -1, "method": "HSE06", "net_spin_μB": 2, "structure": "One Tl lies 1.27 Å outwards from a site of S, with 3 Mo at 3.41 Å.", "largest_moments_μB": ["Mo 0.62", "Mo 0.62", "Mo 0.62", "Mo -0.08", "Mo -0.08", "Mo -0.08"], "Bader_charges_e": ["Tl +0.48"], "one_electron_levels_in_the_gap_eV": {"HSE06": ["0.05: up, filled, 55% on Mo, 38% on S, 7% on Tl", "0.96 (×2): up, filled, 70% on Mo, 28% on S", "0.08: down, filled, 58% on Mo, 41% on S", "0.43: down, filled, 54% on Mo, 27% on Tl, 19% on S"], "r²SCAN+rVV10 with spin–orbit coupling": ["0.07 (×2): filled", "0.31: filled", "1.02 (×2): filled", "1.71: empty"]}, "charge_correction_eV": 0.72, "nearest_atoms": ["Tl 0.00 0.00 2.76", "Mo 0.00 -1.81 -0.12", "Mo -1.57 0.91 -0.12", "Mo 1.57 0.91 -0.12", "S 1.55 -2.67 1.49", "S 1.54 2.67 1.49", "S -1.55 -2.67 1.49", "S -1.54 2.67 1.49", "S 3.09 0.00 1.49", "S -3.09 0.00 1.49", "S 0.00 0.00 -1.64"], "next_states_found": [{"higher_by_eV": {"HSE06": 0.17}, "net_spin_μB": 0, "structure": "One Tl lies 1.26 Å outwards and 0.11 Å sideways from a site of S, with 3 Mo at 3.35 and 3.42 (×2) Å. Its moments are opposed (a broken-symmetry state), so this isn't a true gap between multiplets."}, {"higher_by_eV": {"HSE06": 0.3}, "net_spin_μB": 0, "structure": "One Tl lies 1.28 Å outwards and 0.14 Å sideways from a site of S, with 3 Mo at 3.39 Å."}]}], "run_times": ["r²SCAN+rVV10 single point in our DFT code (48 atoms): 16 s on 4 vCPUs (AMD EPYC).", "r²SCAN+rVV10 rough relaxations of the search, up to eight in turn, in our DFT code, 19 runs (48 atoms): 29 to 4,129 s each on 4 vCPUs (AMD EPYC 9755).", "relaxations with a learned potential, and not DFT (48 atoms): 2 s on one shared H100.", "r²SCAN+rVV10 single point in our DFT code, 6 runs (108 atoms): 25 to 162 s each on 16 vCPUs (AMD EPYC, AMD EPYC 9755, Intel Xeon 6975P-C).", "r²SCAN+rVV10 relaxation in our DFT code, 8 runs (108 atoms): 62 to 1,185 s each on 16 vCPUs (AMD EPYC 9755, Intel Xeon 6975P-C, Intel Xeon Platinum 8375C).", "HSE06 single point in our DFT code (108 atoms): 13 s on one H200.", "HSE06 relaxation in our DFT code, 10 runs (108 atoms): 13 to 35 s each on one H100.", "HSE06 search for a lower electronic state in our DFT code, 4 runs (108 atoms): 30 to 38 s each on one H100.", "r²SCAN+rVV10 search for a lower electronic state in our DFT code, 5 runs (108 atoms): 228 to 956 s each on 16 vCPUs (AMD EPYC 9755, Intel Xeon 6975P-C).", "screened hybrid single point in our DFT code (108 atoms): 22 s on one H200.", "screened hybrid single point with a search for a lower electronic state in our DFT code, 4 runs (108 atoms): 35 to 91 s each on one H100.", "rev-vdW-DF2 single point in our DFT code (108 atoms): 21 s on 16 vCPUs (AMD EPYC).", "rev-vdW-DF2 relaxation with a search for a lower electronic state in our DFT code, 4 runs (108 atoms): 76 to 265 s each on 16 vCPUs (AMD EPYC 9755).", "r²SCAN+rVV10 spin–orbit single point in our DFT code (108 atoms): 10 s on one H200.", "r²SCAN+rVV10 spin–orbit single point with a search for a lower electronic state in our DFT code, 4 runs (108 atoms): 17 to 44 s each on one H100."]}